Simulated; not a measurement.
{"film": "amorphous Ga₂O₃", "defect": "one added H", "method": "Plane-wave PAW DFT in VASP 6.6.1, with the potentials In_d, Ga_d_GW, Zn, O and H, at 450 eV, in a periodic amorphous cell of about 72 metal atoms, made self-consistent at the one k-point (¼, ¼, ¼). Each run begins with a rough one in PBEsol, which in a charged cell gives a BRMIX warning, as it starts from neutral atoms. Every run is a single point at a structure that r²SCAN relaxed in our DFT code, in a cell that a learned potential had quenched. A defect's structure is a minimum from a search about one site. It needn't be the lowest there, nor its charge the stable one. The cell has one defect for about 100 O, and a uniform background cancels any charge. Its O are matched to the perfect film's by the least movement, which also names any vacant site, and a distance from the defect is from the nearest of that site and its H. r²SCAN and LAK are meta-GGAs, and HSE06 is a screened hybrid. A shift is a core electron's binding energy, as XPS sees it, less its element's mean in the perfect cell. An initial-state shift has no hole, and is that of the depth of r²SCAN's 1s level, for the metals too. A shift with the hole comes from the cost in total energy of taking an electron from one atom's O 1s, In 3d, Ga 2p or Zn 2p shell and out of the cell, while the valence electrons relax, without spin, and the atoms and the other core electrons are held. That cost less the 1s level's depth is set against its mean over eight O, or two atoms of that metal, drawn at random from the perfect cell, and the difference is added to the initial-state shift. A defect's cell is aligned with the perfect one on the levels of the half of the atoms that lie furthest from the defect. The atoms described are any hydroxyl's O, the nearest metal to any H on metal and, where electrons are trapped, the nearby metal or pair of metals whose spheres gain most s electrons in r²SCAN. Beside an H, those must also match the metals that hold the electrons in our DFT code. If that leaves no O or no metal, the most changed one is added, which is that within 4 Å whose 1s level the defect moves most, up or down. In, Ga and Zn count as bonded to O within 2.65, 2.35 and 2.5 Å, and to H within 2.45, 2.2 and 2.25, and H to O within 1.3.", "film's_making": "The film is modelled by 8 cubic, periodic and stoichiometric cells of 180 atoms, with no surface and no hydrogen of their own. A learned potential cooled each from a melt, at 10 K/ps from 1,900 to 700 K, at no pressure. r²SCAN relaxed the cells to zero pressure, though a cube keeps a shear stress of about 1 GPa, and aged them: it put a vacancy (neutral, and +2) or a proton at each O, or a hydride beside each metal atom, relaxed, undid that and relaxed again, and kept any form that was over 0.04 eV lower with no O–O or metal–metal bond. A wider search can still find lower ones. A sputtered or ALD film isn't made so, and its structure may differ.", "known_errors": "An initial-state shift can have the wrong sign beside a defect: in our first 450 or so defects, r²SCAN's hole added 0.4 to 1.0 eV at a hydroxyl, and took 0.3 to 1.0 eV from a metal with trapped electrons, 0.2 ± 0.1 from a hydride's metal and 0.1 ± 0.2 from an O beside a vacancy. Beside a charged defect that was alone, with no free carriers, the shifts would be roughly 0.2 eV higher for each positive charge and lower for each negative one, which can be 100% of them, and that isn't added. The few drawn atoms leave the zero of the shifts with a hole unsure by about 0.04 eV, or 8% of a shift of 0.5 eV. In five defects' cells, a cutoff of 600 eV or four k-points moved r²SCAN's shifts by at most 0.01 eV, or 2% of their mean size. Between gases, such shifts were within about 5% of those of PySCF with all electrons, though each metal had only two or three gases. No larger cell was tried, and no second code has repeated a film.", "lab_check": "Against hydroxyls' measured O 1s shifts in eight crystalline hydroxides and oxyhydroxides, r²SCAN's were 14% (0.16 eV) off on average, mostly too small, which passes our bar of 25%. LAK's and HSE06's were 12% off. In amorphous InGaZnO₄, ZnGa₂O₄ and ZnAl₂O₄, seven separations of O 1s from a metal's line, less the same in that metal's own oxide, were 92% (0.23 eV) off in r²SCAN, which misses that bar, though the sources themselves scatter by 0.1 to 0.3 eV. The shifts of metal–metal bonds in GaSe and InSe had the right sign and were 33% too small, but are too few for a test. No shift at a vacancy or a hydride was checked.", "series": "XPS shifts: added H atoms in amorphous Ga₂O₃", "cell": {"name": "cell 7, site 75", "atoms_with_no_defect": "Ga72 O108", "side_Å": 12.8, "film's_density_g/cm³": 5.26}, "charge": "−1", "hydrogen_is": "H on metal", "atoms_within_4_Å_of_the_defect_or_described_below,_by_their_numbers_in_this_cell,_xyz_in_Å": "H 180: 0.00 0.00 0.00; Ga 68: -1.37 -0.89 0.27; Ga 36: 1.25 0.54 -1.17; O 141: -2.05 0.86 -0.19; O 149: 2.21 -0.79 0.26; O 75: 1.61 1.83 0.41; O 99: 0.84 -1.02 -2.13; O 157: -0.60 -2.52 -0.45; Ga 55: 1.24 -2.29 -0.40; O 108: -1.24 -1.55 2.04; Ga 52: -1.40 1.73 -1.81; O 96: 0.47 1.93 -2.22; Ga 33: 0.90 2.33 1.96; Ga 26: 3.27 0.92 0.43; O 169: -1.81 0.18 -2.91; O 120: -0.31 1.41 3.11; O 156: 3.08 0.83 -1.46; O 109: -2.99 -1.96 -0.06; Ga 65: -0.48 -1.04 -3.41; Ga 15: 2.68 -1.40 2.00; O 86: 1.59 -2.97 1.39; O 72: 1.23 -1.21 3.24; O 78: -1.51 3.40 -0.78; Ga 11: 0.23 -2.91 2.65; Ga 30: -3.83 0.96 0.03", "about_this_form": ["This form came from a search for H on metal, which usually isn't the lowest at this charge: in r²SCAN a hydroxyl beside a metal–metal bond is often lower."], "atoms": [{"line": "O 1s of atom 157", "is": "the most changed O within 4 Å", "neighbours_(and_how_many_O_each_metal_has)": "Ga at 1.85 Å (5 O), Ga at 1.90 Å (5 O), Ga at 1.94 Å (4 O)", "from_the_defect_Å": 2.62, "in_the_perfect_film": "Ga at 1.84 Å (4 O), Ga at 1.87 Å (4 O), Ga at 1.94 Å (4 O)", "moved_from_there_Å": 1.89, "initial-state_shift_in_r²SCAN_eV": -0.57, "of_which_the_change_from_the_perfect_film_eV": -1.37, "shift_with_the_hole_eV": {"r²SCAN": -0.69, "LAK": -0.69, "HSE06": -0.72}}, {"line": "Ga 2p of atom 68", "is": "the nearest metal to an H on metal", "neighbours": "O at 1.89, 1.94, 1.94 and 1.97 Å; H at 1.65 Å; nearest metal Ga at 2.79 Å", "from_the_defect_Å": 1.65, "in_the_perfect_film": "O at 1.82, 1.84, 1.84 and 1.89 Å; nearest metal Ga at 3.04 Å", "moved_from_there_Å": 0.18, "initial-state_shift_in_r²SCAN_eV": -0.15, "of_which_the_change_from_the_perfect_film_eV": -0.66, "shift_with_the_hole_eV": {"r²SCAN": -0.37, "LAK": -0.35, "HSE06": -0.36}}], "other_atoms_within_4_Å": {"columns": "the atom (and its neighbours), its distance from the defect in Å, its initial-state shift in r²SCAN, and the change in that from the perfect film, in eV", "rows": ["Ga 36 (5 O and 1 H, was 4 O) 1.80 -0.34 -0.48", "O 141 (Ga3) 2.23 0.09 -0.82", "O 149 (Ga4, was Ga3) 2.36 -0.79 -0.66", "O 75 (Ga3, was Ga2) 2.47 -0.32 0.04", "O 99 (Ga3) 2.50 -0.67 -0.14", "Ga 55 (5 O, was 4 O) 2.63 -0.60 -0.58", "O 108 (Ga3) 2.84 -0.20 -0.57", "Ga 52 (5 O) 2.87 -0.34 -0.35", "O 96 (Ga3) 2.98 0.05 -0.41", "Ga 33 (4 O) 3.18 -0.05 0.15", "Ga 26 (5 O) 3.42 -0.39 -0.26", "O 169 (Ga3) 3.43 -0.55 -0.45", "O 120 (Ga3) 3.43 0.27 -0.02", "O 156 (Ga3) 3.51 -0.59 -0.64", "O 109 (Ga3) 3.57 -0.18 -0.96", "Ga 65 (4 O) 3.59 -0.24 0.01", "Ga 15 (5 O) 3.62 -0.61 -0.13", "O 86 (Ga3) 3.64 -0.95 -0.33", "O 72 (Ga3) 3.67 -0.64 -0.32", "O 78 (Ga3) 3.80 -0.41 -0.23", "Ga 11 (6 O) 3.94 -0.15 -0.25", "Ga 30 (4 O) 3.95 0.09 -0.43"]}, "initial-state_shifts_in_r²SCAN_of_the_cell's_108_O": {"mean_change_from_the_perfect_film_of_the_14_within_4_Å_eV": -0.49, "greatest_eV": {"here": 0.81, "at_the_same_sites_in_the_perfect_film": 0.9}, "number_over_+0.8_eV": {"here": 1, "at_the_same_sites_in_the_perfect_film": 2}}, "rough_addition_to_the_shifts_beside_the_defect_if_it_were_alone,_with_no_background_or_free_carriers,_as_a_point_charge_in_the_film's_calculated_static_permittivity_eV": -0.24, "mean_seconds_for_one_hole_on_16_vCPUs,_with_the_last_two_starting_from_r²SCAN's_orbitals": {"the start in PBEsol": 282, "r²SCAN": 332, "LAK": 334, "HSE06": 2996}, "run_times": ["r²SCAN ground state, with core levels and field gradients, in VASP, 2 runs (180 to 181 atoms): 648 to 1,113 s each on 16 vCPUs (AMD EPYC, Intel Xeon).", "single points with a core hole in r²SCAN, then LAK, then HSE06, in VASP, 2 runs (181 atoms): 3,473 to 4,419 s each on 16 vCPUs (Intel Xeon).", "LAK ground state, with core levels and field gradients, in VASP (181 atoms): 720 s on 16 vCPUs (Intel Xeon).", "HSE06 ground state, with core levels and field gradients, in VASP (181 atoms): 3,805 s on 16 vCPUs (AMD EPYC)."]}